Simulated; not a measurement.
{"property": "XPS core-level shifts at a defect", "host": "wurtzite GaN", "formula": "GaN", "space_group": "P6_3mc", "defect": "Na on a site of Ga", "symbol": "Na_Ga(-2)", "charge": -2, "series": ["Core-level shifts of the host's atoms around a guest on a site of Ga in wurtzite GaN"], "method": "Every value is calculated by DFT, and not measured, in the plane-wave PAW program VASP 6.6.1. The cell has 156 sites, on a lattice from r²SCAN in our DFT code, with one mean-value k-point, a cutoff of 410 eV, a finer grid for the density than usual and the PAW files Ga_d_GW, N and Na_pv. The start is the lowest state of this charge in an earlier search of many sites, shapes and spins, in r²SCAN and HSE06. Its relaxation is in the meta-GGA r²SCAN, as a closed shell. That state's bonds, charges and core levels are used to choose at most three atoms, within 5.5 Å of the defect. On that structure, r²SCAN, the screened hybrid HSE06 and the GGA PBEsol give each one's binding energy as the difference of two total energies (ΔSCF), without and with a whole core hole. Its electron leaves the cell, the valence electrons relax, and the atoms and the other core electrons are held. The hole has no spin, and there is no spin–orbit coupling. Such an energy holds a constant of the PAW file, so only its shift is given, from a reference in the same supercell. Our own code aligns each cell with the perfect one by its far atoms' core levels, and takes out the potential of a charged defect's images, as Kumagai and Oba's point charges (Phys. Rev. B 89, 195205) in the crystal's calculated static permittivity. Bader charges are from critic2, with the smooth valence density summed in the whole density's basins, so they can differ from all-electron ones. The warm-ups start from neutral atoms' density, which in a charged cell draws a harmless warning from VASP's mixer (BRMIX).", "definitions": "A positive shift is to a higher binding energy. It's that between two peaks of one sample, with one Fermi level, in the limit of few defects. A defect that moves the Fermi level also moves all the peaks together, which isn't counted. A charged defect's own potential is counted, with no screening by free carriers or by a nearby defect of the other sign. The initial-state part is from the Kohn–Sham core level in the ground state, and the screening part is the rest, which is negative where the electrons screen the hole better than at the reference. The final state is the one that an SCF with a closed shell reached, and there are no satellites, widths or intensities. Few atoms lie beside a dilute defect, so a shift doesn't show that its peak could be seen. A small v is a vacancy.", "lab_check": "This method missed its lab check, whose mark was a mean miss of 25%. On 36 shifts of a host's atom with one or two known bonds changed, r²SCAN's mean miss was 0.63 eV, or 56% of the measured shifts' mean size (59% in HSE06 and 52% in PBEsol). Of the 34 that were measured at 0.3 eV or more, it gave 33 the right sign and 1 almost no shift, but it gave the smaller shift of Si–H in silicon the wrong sign. All are lines of O, C, Si, Ge or As, so no metal's line was checked, and none was measured at a lone defect in a bulk crystal. They are of the same bond at a surface, at an interface or in a film, where its strain, screening and charge differ. Our shift was too large in 13 of the 14 where our defect was charged (mostly O–H), and too small in 15 of the 22 where it was neutral. On 6 shifts between two forms of a guest, mostly in heavily doped or implanted samples, r²SCAN's mean miss was 2.55 eV (89%), with every sign right. Most of that miss is from two shifts in SiO₂ between forms of opposite charge, which it made about 2.5 times too large.", "known_error": "In our tests in r²SCAN, a cell about twice as large moved 35 shifts at 16 charged defects by a mean 0.02 eV (1.5% of their mean size) and at most 0.08, and 12 shifts at 6 neutral ones by a mean 0.04 eV (6%) and at most 0.15, at a deep defect in silicon. A cutoff of 600 eV with harder PAW files for the light elements moved 20 shifts by a mean 0.01 eV (0.7%). Like atoms' core levels in the perfect cells differ by up to 0.04 eV, and mostly by under 0.01, so a shift of under 0.1 eV means little. Searching 47 defects again, with three times the random moves, found a state that was over 0.1 eV lower at 5 of their 154 stable charges (3%), all in oxides.", "notes": ["Na's own line isn't given, as this defect is the reference for Na's other forms in this crystal."], "lines": [{"line": "N 1s", "atom": "N4", "which": "the N whose bonds the defect changes most, or one of several such, which is on or near a site of its own, 2.2 Å from the nearest part of the defect", "neighbours_in_r²SCAN": "3 Ga at 1.86 to 1.87 Å and 1 Na at 2.20 Å", "Bader_charge_in_r²SCAN_e": -1.65, "against": "the line of N in the perfect crystal", "shift_eV": {"r²SCAN": -1.91, "HSE06": -1.97, "PBEsol": -1.87}, "agreement_between_methods": "The three methods agree on the sign. They span 0.10 eV, or 5% of their mean size.", "parts_in_r²SCAN_eV": {"initial_state": -2.04, "screening": 0.13}, "alignment_and_images_included_in_r²SCAN_eV": -0.68, "reference_sites_in_r²SCAN": [{"neighbours": "4 Ga at 1.95 Å", "Bader_charge_e": -1.61}]}, {"line": "Ga 2p", "atom": "Ga8", "which": "of the Ga at and around the defect, the one with the largest initial-state shift, which is on or near a site of its own, 3.2 Å from the nearest part of the defect", "neighbours_in_r²SCAN": "4 N at 1.87 to 1.97 Å", "Bader_charge_in_r²SCAN_e": 1.61, "against": "the line of Ga in the perfect crystal", "shift_eV": {"r²SCAN": -0.97, "HSE06": -0.98, "PBEsol": -0.94}, "agreement_between_methods": "The three methods agree on the sign. They span 0.04 eV, or 4% of their mean size.", "parts_in_r²SCAN_eV": {"initial_state": -0.96, "screening": -0.01}, "alignment_and_images_included_in_r²SCAN_eV": -0.66, "reference_sites_in_r²SCAN": [{"neighbours": "4 N at 1.95 Å", "Bader_charge_e": 1.61}]}], "structure_in_r²SCAN": {"shape": "One Na lies on a 4-fold site of Ga, with 4 N at 2.19 to 2.21 Å.", "largest_force_eV_per_Å": 0.03, "triplet_above_the_closed_shell_at_this_structure_and_k_point_eV": 2.8, "nearest_and_most_shifted_atoms": {"columns": "atom, x, y and z (Å from the defect's middle), Bader charge (e), and initial-state shift (eV; Ga 2p and N 1s) from its own site in the perfect crystal, or for one of the defect's own atoms from its reference", "rows": ["Na1 0.000 0.000 0.000 +0.80 –", "N2 1.804 -1.037 -0.699 -1.65 -2.04", "N3 -0.001 2.084 -0.697 -1.65 -2.03", "N4 -1.808 -1.034 -0.701 -1.65 -2.04", "N5 -0.006 0.001 2.210 -1.66 -1.95", "Ga6 1.608 -0.925 -2.556 +1.61 -0.96", "Ga7 -0.001 1.863 -2.554 +1.61 -0.96", "Ga8 -1.615 -0.924 -2.558 +1.61 -0.96", "Ga9 1.609 -2.750 0.010 +1.61 -0.95", "Ga10 -1.618 -2.747 0.009 +1.61 -0.96", "Ga11 1.577 -0.910 2.620 +1.61 -0.92", "Ga12 1.578 2.773 0.012 +1.61 -0.96", "Ga13 3.192 -0.017 0.011 +1.61 -0.95", "Ga14 -1.581 2.774 0.010 +1.61 -0.95", "Ga15 -0.005 1.827 2.620 +1.61 -0.92", "Ga16 -1.587 -0.909 2.620 +1.61 -0.92"]}, "primitive_cell_Å": ["3.1839 0.0000 0.0000", "-1.5920 2.7574 0.0000", "0.0000 0.0000 5.1846"], "supercell_matrix": [[3, -1, 1], [-2, -3, 2], [1, -2, -2]], "nearest_image_Å": 12.6}, "run_times": ["r²SCAN relaxation in VASP, with core levels and a triplet's single point (156 atoms): 1,213 s on 16 vCPUs (AMD EPYC).", "r²SCAN relaxation of the perfect cell in VASP, with core levels (156 atoms): 701 s on 16 vCPUs (AMD EPYC).", "r²SCAN single point in VASP, and its Bader charges in critic2, 2 runs (156 atoms): 471 to 605 s each on 16 vCPUs (AMD EPYC).", "r²SCAN single points without a core hole and with each, in VASP, from a semilocal warm-up, 3 runs (156 atoms): 970 to 1,882 s each on 16 vCPUs (AMD EPYC, Intel Xeon).", "HSE06 single point without a core hole, in VASP, from a semilocal warm-up, 2 runs (156 atoms): 2,482 to 3,015 s each on 16 vCPUs (AMD EPYC).", "HSE06 single point with a core hole, in VASP, from a semilocal warm-up, 4 runs (156 atoms): 1,786 to 3,025 s each on 16 vCPUs (AMD EPYC, Intel Xeon).", "PBEsol single points without a core hole and with each, in VASP, from a semilocal warm-up, 3 runs (156 atoms): 486 to 1,025 s each on 16 vCPUs (AMD EPYC).", "PBEsol single point without a core hole, in VASP, from a semilocal warm-up (156 atoms): 181 s on 16 vCPUs (Intel Xeon)."]}